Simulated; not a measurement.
{"formula": "LiPd2Tl", "space_group": "I4/mmm", "property": "orbital make-up of the electronic states", "method": {"name": "r²SCAN, with Löwdin's projections of the states", "program": "our DFT code", "known_error": "In our tests on 61 crystals, our DFT code and VASP agreed within 0.05 eV on a centre and 1 point on a share nine times in ten, but another choice of orbitals often changes a share by 10 to 60% of itself, and typically moves a centre by 0.1 eV, or by 0.3 for an early metal's d and 0.7 for a metal's p."}, "notes": ["Our DFT code projects the states on free atoms' orbitals, made orthogonal by Löwdin's method, and our own script averages over energy, so counts and shares are approximate.", "A shell's centre is the mean energy of the middle 80% of its filled states, over all its element's atoms, and its marks are the means around their 10% and 90% points. Its count includes its share of the bonds, so a formally empty shell has one too.", "Energies are from the Fermi level, and states are counted down to −12 eV, or −17 for Tl 6s and Tl 6p. A shell may have gaps between its marks, so its centre is a mean and needn't be a level. Weight in a distant band can pull a mark far out, and the centre too.", "Densities of states are of both spins, and are converged to about 5%, except beside narrow peaks and in dips. Those at the Fermi level are averaged over about 0.1 eV, so beside a steep edge they take in its tail.", "The rest of the states lies in shells that aren't named, such as most elements' outer s, or in no orbital, as between the atoms. Most metals' empty p shells aren't projected on, so their neighbours' counts and shares take in part of that weight.", "These states are calculated without spin–orbit coupling, which would split Tl 6p."], "caution": "The crystal's structure or ground state is in some doubt; see the notes after the results.", "values": {"filled_shells": {"Pd 4d": {"electrons_per_atom": 9.4, "centre_eV": -2.73, "lower_mark_eV": -4.0, "upper_mark_eV": -1.6}, "Tl 6s": {"electrons_per_atom": 1.4, "centre_eV": -7.19, "lower_mark_eV": -8.5, "upper_mark_eV": -1.7}, "Tl 6p": {"electrons_per_atom": 2.1, "centre_eV": -2.99, "lower_mark_eV": -4.8, "upper_mark_eV": -0.5}}, "states_at_the_fermi_level_per_eV_per_atom": 0.23, "mean_states_per_eV_per_atom_in_ranges_from_the_fermi_level": {"−1.5 to 0 eV": 0.39, "−0.3 to 0 eV": 0.24, "0 to 0.3 eV": 0.24, "0 to 1.5 eV": 0.31}, "shares_at_the_fermi_level_percent": {"Tl 6p": 46, "Pd 4d": 29, "Tl 6s": 7, "the rest": 18}, "states_at_the_fermi_level_per_eV_per_atom_of_its_element": {"Pd 4d": 0.13, "Tl 6s": 0.069, "Tl 6p": 0.43}}, "structure": {"cell": {"a": 4.153, "c": 7.486}, "sites": [["Li", "2a", 0, 0, 0], ["Pd", "4d", 0, 0.5, 0.25], ["Tl", "2b", 0, 0, 0.5]], "relaxed_in": "r²SCAN", "starting_structure": "a calculated one from the Materials Project"}, "ground_state": {"method": "r²SCAN", "program": "our DFT code", "energy_above_hull_meV_per_atom": 0, "magnetic_order": "none"}, "notes_on_the_results": {"notes": ["Within 1.5 eV of the Fermi level the density of states, per eV and atom and averaged over about 0.1 eV, is highest (0.85) at the lower end of that range. Within 1.5 eV of the Fermi level it is lowest (0.23) at the Fermi level.", "The remaining notes are on the crystal's structure and ground state.", "Learned potentials relaxed some other structures of this formula and put them higher, and DFT didn't calculate them, so one may still be lower."]}, "run_times": {"this_property": ["Our DFT code, r²SCAN single point with density of states (4 atoms, 10×10×10 k-mesh, 18×18×18 k-mesh for the density of states): 14 s on 4 vCPUs (AMD EPYC)."]}}